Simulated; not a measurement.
{"step": "SiHCl3* → SiHCl2* + Cl*", "covered_by": "Si*, 18 in the cell, or 15.6 a nm²", "face": "NiSi₂(111)", "about": "Part of a network of reactions for the thermal atomic layer deposition of NiSi2 on itself. The slab was cut from the crystal at rev-vdW-DF2's lattice (a = 5.437 Å), and is 10.9 Å thick, with its lowest 50% of atoms held and Si outermost. In rev-vdW-DF2 it had the lowest surface energy of 18 endings of 9 low-index faces that aren't polar, each in its smallest cell, at chemical potentials midway between those of the film's equilibria with its two neighbouring solids. In rev-vdW-DF2's tests of this slab with Cl, CO and an adatom, a finer k-mesh than the energies' moved an energy of adsorption by up to 0.02 eV (2.5%), a wider cell (where the site was the same) by 0.009 eV (1.1%), and more held layers by 0.01 eV (1.2%), where the percentages are of those energies' mean size.", "method": "Plane-wave PAW DFT in our DFT code. rev-vdW-DF2 made the structures and vibrations, from starts that learned potentials proposed, and r²SCAN+rVV10, optB88-vdW and RPBE are single points on those structures. optB88-vdW is close kin to rev-vdW-DF2, so their agreement shows little. RPBE has no dispersion, so it binds large fragments too weakly, to the slab and to each other. A star marks what is adsorbed. Energies are electronic, with no zero-point energy unless they say so. PET-MAD ran with D3 dispersion. The slab is Ni36Si72, with its lowest 54 atoms held, in a cell of 1.15 nm² by 32.5 Å, with a dipole correction. Its k-mesh is 2×2 shifted for structures and 3×3 shifted for energies, which are extrapolated from a Gaussian smearing of 0.2 eV. Each energy had a search for lower electronic states. rev-vdW-DF2's also tested for a magnet, and the other methods have spin only where it found one. In a bond or a structure the slab's atoms are marked (s) and the layer's (l), and z is from the slab's highest atom under the layer alone. Atoms count as bonded within 1.22 times the sum of their covalent radii plus 0.1 Å, and hollows of different stacking aren't told apart. Wavenumbers are with the slab held still, so by the reduced mass the stretch of a bond to one of its atoms is too low, by up to about half where that atom is much the lighter. The layer is held still too, so the stretch of a heavy atom's bond to one of its light atoms can be several times too low. The layer serves as the surface. Its atoms stay near their places in the lowest arrangement found in which all touch the slab, and none of the slab's moves by over about 1.8 Å. Each energy is taken against that layer alone. Whatever the equation names is added to the whole layer. Whether such a layer would form, or last at a process's temperature, isn't tested here. Each reactant and product is at its lowest found, in a cell of its own with the whole layer. But SiHCl3* was sought by landing the free molecule, so a lower form may lie behind a barrier. A path may pass through such a form, and the values still count from the given one.", "the_layer_alone_in_rev-vdW-DF2": {"copies_by_their_bonds": {"Si to 1 Ni and 3 Si": 9, "Si to 1 Si": 9}, "contacts_of_bonding_length_between_copies": {"Si–Si": 27}}, "search": "The learned potential PET-MAD began 18 scans and 40 guesses with the bonds half made, and refined the lowest. DFT tried 2 of its lowest paths, and a lower one may exist. Moves between sites are taken to be faster than the step.", "known_errors": ["Against 15 barriers of small molecules on Ru, Rh, Ir and NiAl, derived from measurements (three are those of functionals that match molecular beams, one of them RPBE), the mean absolute error was 0.41 eV (46% of the mean size) in rev-vdW-DF2, 0.50 (55%) in r²SCAN+rVV10, 0.35 (39%) in optB88-vdW and 0.16 (18%) in RPBE. On average rev-vdW-DF2 put the 7 from the gas 0.56 eV (77%) too low, the 5 splittings on the surface 0.29 eV (31%) too low and the 3 recombinations 0.28 eV (22%) too high. In rev-vdW-DF2, 29 differences between them of over 0.2 eV (0.87 on average) were 58% off, and 86% had the right sign. So rev-vdW-DF2 missed our pass mark (0.2 eV and 25%, with differences under 50% off and 85% right in sign). RPBE met it. Trends between faces are barely tested. No measured case had a halogen, a precursor or a large ligand, or was on Mo or a silicide.", "That check is of clean faces. Among spectators only two values were checked, water's binding among O on Ru and CO's barrier to burning among O on Rh (with 0.44 of a layer, against the measured 0.5), and the mean absolute error was 0.18 eV (20% of the mean size) in rev-vdW-DF2, 0.33 (37%) in r²SCAN+rVV10, 0.18 (21%) in optB88-vdW and 0.27 (30%) in RPBE. These are too few for a pass.", "A lower arrangement may exist. A fragment that is no step's reactant has seldom had such a start.", "Of 161 random states and tops on covered faces, a search twice as long from another seed found one lower by over 0.1 eV for 29 (18%), by 1.12 eV at most, and only a higher one for 25. It found one for 1 of the 2 that had none.", "In 14 random cases with no spin in the narrower cells, VASP's r²SCAN+rVV10 gave the saddles' heights over their two ends within 0.008 eV of this program's on average (1.0% of their mean size), and 0.04 eV at worst."], "outcome": "The top is a saddle that was converged on DFT's forces, with a negative curvature along its mode. DFT relaxations from its two sides gave the structures before and after it. Those could stop at 0.05 eV/Å, so either may be a shelf and no true minimum. The saddle's mode hardly changes the reacting Si–Cl distance, so it's mainly another motion, such as a turn, a slide or an approach to the slab.", "top_above_the_reactants_eV": {"covered": {"rev-vdW-DF2": 0.42, "r²SCAN+rVV10": 0.51, "optB88-vdW": 0.45, "RPBE": 0.86, "range": "0.44 eV, 79% of their mean size (0.09 eV without RPBE)"}, "clean": {"rev-vdW-DF2": 0.49, "r²SCAN+rVV10": 0.64, "optB88-vdW": 0.49, "RPBE": 0.87}}, "top_above_the_free_molecule_eV": {"covered": {"rev-vdW-DF2": 0.07, "r²SCAN+rVV10": 0.15, "optB88-vdW": 0.0, "RPBE": 1.1, "range": "1.10 eV, 333% of their mean size (0.15 eV without RPBE)", "signs": "too near zero to tell"}, "clean": {"rev-vdW-DF2": 0.1, "r²SCAN+rVV10": 0.23, "optB88-vdW": -0.01, "RPBE": 1.1}}, "top_above_the_products_eV": {"covered": {"rev-vdW-DF2": 1.45, "r²SCAN+rVV10": 1.64, "optB88-vdW": 1.67, "RPBE": 1.78, "range": "0.33 eV, 20% of their mean size (0.22 eV without RPBE)"}, "clean": {"rev-vdW-DF2": 1.4, "r²SCAN+rVV10": 1.67, "optB88-vdW": 1.39, "RPBE": 1.61}}, "reaction_energy_eV": {"covered": {"rev-vdW-DF2": -1.04, "r²SCAN+rVV10": -1.14, "optB88-vdW": -1.22, "RPBE": -0.92, "range": "0.30 eV, 28% of their mean size (0.18 eV without RPBE)", "signs": "agree"}, "clean": {"rev-vdW-DF2": -0.91, "r²SCAN+rVV10": -1.03, "optB88-vdW": -0.9, "RPBE": -0.74}}, "rise_of_the_top_from_the_clean_face_eV": {"rev-vdW-DF2": -0.03, "r²SCAN+rVV10": -0.08, "optB88-vdW": 0.02, "RPBE": 0.0, "range": "0.10 eV, of values near zero (0.10 eV without RPBE)", "signs": "too near zero to tell"}, "rates": {"about": "By transition-state theory, at kT/h over the highest in free energy of the top and the two sides, with no tunnelling, diffusion or count of equivalent paths. Where two fragments meet, a constant is per site, and is to be multiplied by both coverages. The adsorbate's atoms vibrate harmonically on a rigid slab, with imaginary modes and those under 50 cm⁻¹ raised to that, which understates the entropy of what is loosely bound. They leave out the layer's own vibrations and the entropy of its arrangements.", "°C": [200, 300, 400], "forward": {"rev-vdW-DF2_zero_point_change_to_the_top_eV": -0.03, "rev-vdW-DF2_prefactor_over_the_top_at_300_°C_per_s": "1.6e+12", "log10_rate_constant_per_s": {"rev-vdW-DF2": [8.1, 8.8, 9.3], "r²SCAN+rVV10": [7.1, 8.0, 8.7], "optB88-vdW": [7.7, 8.5, 9.1], "RPBE": [3.3, 4.9, 6.0], "range": [4.8, 3.9, 3.3], "range_without_RPBE": [1.0, 0.8, 0.6]}}, "backward": {"rev-vdW-DF2_zero_point_change_to_the_top_eV": -0.01, "rev-vdW-DF2_prefactor_over_the_top_at_300_°C_per_s": "3.7e+12", "log10_rate_constant_per_s": {"rev-vdW-DF2": [-2.8, -0.1, 1.8], "r²SCAN+rVV10": [-4.8, -1.8, 0.4], "optB88-vdW": [-5.2, -2.0, 0.1], "RPBE": [-6.3, -3.0, -0.6], "range": [3.5, 2.9, 2.4], "range_without_RPBE": [2.4, 1.9, 1.7]}}, "from_the_gas": {"about": "Of an ideal gas that is trapped at every collision, and then either leaves or takes this step, on 15 sites a nm².", "collisions_per_site_and_s_at_10_Pa": [6900.0, 6300.0, 5800.0], "log10_chance_per_collision": {"rev-vdW-DF2": [-4.8, -4.5, -4.2], "r²SCAN+rVV10": [-5.6, -5.1, -4.8], "optB88-vdW": [-4.1, -3.9, -3.7], "RPBE": [-15.7, -13.5, -11.9], "range": [11.6, 9.6, 8.2], "range_without_RPBE": [1.5, 1.2, 1.1]}}}, "in_rev-vdW-DF2": {"apart": {"SiHCl3*": "no bond to the slab", "Cl*": "Cl to 1 Si", "SiHCl2*": "Si to 1 Si"}, "along_the_path": {"before": {"eV_against_the_top_on_the_structures_mesh": 0.0, "parting_Si2–Cl4_Å": 2.18, "bonded": "Si to 1 Si"}, "top": {"eV_against_the_top_on_the_structures_mesh": 0.0, "parting_Si2–Cl4_Å": 2.21, "bonded": "Si to 1 Si"}, "after": {"eV_against_the_top_on_the_structures_mesh": -0.89, "parting_Si2–Cl4_Å": 3.86, "bonded": "Si to 1 Si; Cl to 1 Si"}}, "at_the_top": {"bonds_to_the_slab_Å": {"Si2–Si(l)": [2.46]}, "own_bonds_Å": {"Cl1–Si2": 2.15, "Si2–H3": 1.48, "Si2–Cl4": 2.21, "Si2–Cl5": 2.21}, "bader_charge_e": -0.5, "bader_charges_e": {"Cl1": -0.73, "Si2": 2.25, "H3": -0.61, "Cl4": -0.71, "Cl5": -0.71}, "work_function_eV": {"the_layer_alone": 4.77, "with_it": 5.34}, "wavenumbers_cm-1": "28i 33 46 48 69 103 116 122 211 325 371 426 786 884 2169", "structure_Å": "Cl1 0.00 0.00 5.15; Si2 -1.86 1.08 5.15; H3 -2.01 1.17 6.62; Cl4 -3.65 -0.21 5.01; Cl5 -1.63 3.27 5.01; Si(l) -1.90 1.10 2.69"}}, "notes": ["SiHCl3* is taken as it lands from the gas, with no full bond from its Si to the slab. A form with one may be much lower, and may be the one in which it lands on another face.", "In RPBE the reactant lies above the free molecule at this structure, so barriers and rates from that state mean little there."], "doubts": ["Some of these results are doubtful; see the notes after them."], "notes_on_the_results": {"doubts": ["SiHCl2* moves an atom of the slab or the layer by 1.35 Å, so it doesn't simply lie on the face as that was cut."]}, "run_times": ["a search for a fragment's layers with the learned potential PET-MAD (129 atoms): 3,088 s on 16 vCPUs (AMD EPYC).", "anneals by molecular dynamics, and relaxations with a learned potential, and not DFT (126 atoms): 99 s on one shared H100.", "relaxations with a learned potential, and not DFT (126 atoms): 1 s on one shared H100.", "rev-vdW-DF2 relaxation of a slab in our DFT code (126 atoms): 89 s on 16 vCPUs (AMD EPYC).", "rev-vdW-DF2 single point on a slab in our DFT code, with a search for lower electronic states, 4 runs (126 to 131 atoms): 61 to 584 s each on 16 vCPUs (AMD EPYC, Intel Xeon).", "a search for a fragment's poses with the learned potential PET-MAD (131 atoms): 987 s on 16 vCPUs (Intel Xeon).", "a search for a step's saddles with the learned potential PET-MAD (131 atoms): 2,225 s on 16 vCPUs (AMD EPYC).", "rev-vdW-DF2 search for a saddle and its ends in our DFT code, with the learned potential PET-MAD choosing the steps (131 atoms): 2,844 s on 16 vCPUs (Intel Xeon).", "r²SCAN+rVV10 single point on a slab in our DFT code, with a search for lower electronic states, 2 runs (126 to 131 atoms): 257 s each on 16 vCPUs (AMD EPYC, Intel Xeon).", "optB88-vdW single point on a slab in our DFT code, with a search for lower electronic states, 2 runs (126 to 131 atoms): 153 to 178 s each on 16 vCPUs (Intel Xeon).", "RPBE single point on a slab in our DFT code, with a search for lower electronic states, 2 runs (126 to 131 atoms): 45 to 66 s each on 16 vCPUs (AMD EPYC).", "rev-vdW-DF2 force constants of an adsorbate by finite differences in our DFT code (131 atoms): 1,418 s on 16 vCPUs (Intel Xeon)."]}